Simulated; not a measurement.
{"formula": "La4RuCd", "space_group": "F-43m", "property": "electric field gradients and quadrupole couplings", "method": {"name": "r²SCAN", "program": "dft", "known_error": "In our tests on 74 crystals, 83 quadrupole couplings of various elements lay typically 10% from the measured ones, and within 25% four times in five, though small ones can be far off."}, "notes": ["The gradients are for atoms at rest. Vzz is the tensor's principal value of largest size. A coupling is the size of eQVzz/h, for the isotope's tabulated quadrupole moment Q (Stone, IAEA, INDC(NDS)-0833, 2021). A site's number counts its element's sites in the structure's order."], "caution": "Some of these results are doubtful; see the notes after them.", "structure": {"cell": {"a": 14.21}, "sites": [["La", "16e", 0.0961, 0.0961, 0.0961], ["La", "24f", 0.3088, 0, 0], ["La", "24g", 0.5613, 0.25, 0.25], ["Ru", "16e", 0.886, 0.886, 0.886], ["Cd", "16e", 0.3276, 0.3276, 0.3276]], "relaxed_in": "r²SCAN", "starting_structure": "a calculated one from the Materials Project"}, "values": {"sites": {"La1": {"Vzz_1e21_V_per_m2": -10.7, "asymmetry": 0.0, "Vzz_axis": "along ⟨111⟩", "isotope": "139La", "quadrupole_coupling_size_MHz": 53.2, "highest_NQR_line_MHz": 11.4}, "La2": {"Vzz_1e21_V_per_m2": -3.5, "asymmetry": 0.25, "Vzz_axis": "along ⟨110⟩ (towards a neighbouring Cd)", "isotope": "139La", "quadrupole_coupling_size_MHz": 17.4, "highest_NQR_line_MHz": 3.72}, "La3": {"Vzz_1e21_V_per_m2": -7.73, "asymmetry": 0.89, "Vzz_axis": "along ⟨100⟩", "isotope": "139La", "quadrupole_coupling_size_MHz": 38.5, "highest_NQR_line_MHz": 7.55}, "Ru": {"Vzz_1e21_V_per_m2": 6.48, "asymmetry": 0.0, "isotope": "101Ru", "quadrupole_coupling_size_MHz": 72.1, "highest_NQR_line_MHz": 21.6}, "Cd": {"Vzz_1e21_V_per_m2": -0.97, "asymmetry": 0.0}}}, "ground_state": {"method": "r²SCAN", "program": "dft", "energy_above_hull_meV_per_atom": 0, "magnetic_order": "none"}, "notes_on_the_results": {"notes": ["At Ru and Cd, a coarser mesh of k-points may change the gradient by up to a quarter, or by 0.04 × 10²¹ V/m² where it is small.", "Where the asymmetry is near 1, Vzz's sign and axis say little."]}, "run_times": {"this_property": ["r²SCAN single point with electric field gradients (24 atoms, 7×7×7 k-mesh): 28 s on 16 vCPUs (AMD EPYC).", "r²SCAN single point with electric field gradients (24 atoms, 5×5×5 k-mesh): 46 s on 4 vCPUs (AMD EPYC).", "Together these used 11 vCPU-minutes."]}}